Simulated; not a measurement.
{"formula": "ScNb3Se6", "space_group": "P6_3/mcm", "property": "refractive index and optical absorption", "method": {"name": "r²SCAN by independent particles, moved to HSE06's gap, without excitons, local fields, phonons or spin–orbit coupling", "program": "dft", "known_error": "In our tests on 54 crystals with direct gaps over 1.2 eV, it missed the refractive index measured below the gap by 3% on average, while Abbe numbers were about a quarter too high, and absorption near the edge was often only half the measured."}, "caution": "The crystal's structure or ground state is in some doubt; see the notes after the results.", "values": {"refractive_index_at_long_wavelengths": 3.68, "electronic_permittivity": 13.5, "refractive_index_at_589_nm": 4.32, "refractive_index_at_589_nm_by_polarisation": {"across c": 4.61, "along c": 3.75}, "birefringence_at_long_wavelengths": 0.478, "birefringence_at_589_nm": 0.857, "abbe_number": null, "onset_of_direct_absorption_at_1_per_μm_eV": 1.17, "onset_above_band_gap_eV": 0.71, "onset_of_direct_absorption_at_10_per_μm_eV": 1.73, "direct_absorption_at_589_nm_per_μm": 37, "efficiency_of_an_ideal_solar_cell_0.5_μm_thick_by_direct_absorption_percent": 7.3}, "structure": {"cell": {"a": 6.058, "c": 13.513}, "sites": [["Sc", "2b", 0, 0, 0], ["Nb", "2a", 0, 0, 0.25], ["Nb", "4c", "1/3", "2/3", 0.25], ["Se", "12k", 0.338, 0, 0.1267]], "relaxed_in": "r²SCAN", "starting_structure": "a guess, made by putting other elements into another crystal's structure, and relaxing or resizing it with learned potentials"}, "ground_state": {"method": "r²SCAN", "program": "dft", "energy_above_hull_meV_per_atom": 0, "magnetic_order": "none"}, "notes_on_the_results": {"notes": ["Every transition is moved up by 0.49 eV, which makes the least direct gap 1.02 eV, as in HSE06. The band gap in HSE06 is 0.45 eV, and without phonons nothing is absorbed between the two.", "The transition across r²SCAN's least direct gap, at Γ, is forbidden or nearly so: its Kane energy 2|p|²/m is under 0.01 eV. The first transition at that point whose mean Kane energy is 1 eV or more lies 0.13 eV higher.", "Some polarisation reaches 1 per μm at 1.16 eV, and at 1.32 eV all of them do, a spread of 0.16 eV. By axis, it is first reached at 1.16 eV across c and 1.32 eV along c.", "Up to 8 eV, the mean ε₂, smoothed by 0.1 eV, has peaks of 15 at 2.2 eV, 12 at 3.6 eV and 13 at 4.7 eV.", "Light of 589 nm lies above the direct gap, so the index there is the real part of a complex one, which we haven't tested and which can change fast with the wavelength. The mean index doesn't rise from 656 nm to 486, where it is 4.71 and 3.59, so it has no Abbe number.", "Sunlight (AM1.5G) offers 66.8 mA/cm² above the band gap of 0.45 eV, of which a film 500 nm thick on a mirror, with no reflection at its front, absorbs 41.6 by direct transitions. With only the radiative loss of a perfect absorber with that gap, a film's efficiency would be 7.3%. With so indirect a gap a real film also absorbs with a phonon's help, as silicon does, and could be far more efficient.", "The onsets share the error of HSE06's gap. In our tests on 27 semiconductors to which it gave under 1 eV, HSE06 missed the measured gap by 0.2 eV on average.", "The remaining notes are on the crystal's structure and ground state.", "In r²SCAN, a gap as narrow as this crystal's is often half the real one, or less."]}, "run_times": {"this_property": ["HSE06 single point with band energies (20 atoms, 50 k-points, bands at 3 k-points): 47 s on 16 vCPUs (AMD EPYC).", "HSE06 single point (20 atoms, 50 k-points): 81 s on 16 vCPUs (Intel Xeon).", "r²SCAN single point with independent-particle optics (20 atoms, 108 k-points, 267 bands, k·p interpolation between the k-points): 3.7 min on 4 vCPUs (Intel Xeon).", "r²SCAN single point with independent-particle optics (20 atoms, 108 k-points, 1 k-point for the optics, 69 empty bands): 61 s on 4 vCPUs (Intel Xeon).", "Together these used 53 vCPU-minutes."]}}